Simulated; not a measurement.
{"series": "Binding of NH₂OH, to give M(I) with 1 × hydroxylamine, at a net charge of +1", "what_changes": "the element M", "about": "These values are gathered from the members' own records, and the series may have further members that aren't given here. A pair of members is compared in the methods that have both. The methods disagree on it if two put it in opposite orders, each by more than any stated margin, and it's otherwise too close to tell if one is within that margin. Signs are counted likewise. A percentage is null where the mean size is within the margin. Agreement between methods doesn't show that they're right.", "quantities": [{"quantity": "log₁₀ K of binding, with 12 outer waters", "methods_and_checks": ["Single points in def2-TZVPD and SMD water, with any CCSD(T) in a local approximation (DLPNO) and near its basis limit, on B3LYP-D4's structures and vibrations of the lowest forms that a learned potential proposed, at 25 °C. Any CCSD(T) has ωB97M-V's outer waters. All methods share their arrangements, which scatter by about 6 kJ/mol a solute, so small differences between members may be chance. Against 553 binding constants that were measured, or follow from measured constants, ωB97M-V's values with 12 outer waters were 2.5 powers of ten off on average (50% of their mean size), with a mean error of +1.8. The other methods' average misses were: PBE0-D3(BJ) 3.3, r²SCAN-D4 2.9, CCSD(T) 2.5 (on 131). Between like-charged cases that differ only in the ion or the ligand, the 2741 changes were off by 67% of their measured mean size, and 92% of the 1754 of a power of ten or more had the right sign. Within one oxidation state, the 2708 changes were off by 67% of their measured mean size, and 92% of the 1736 of a power of ten or more had the right sign. The check of ωB97M-V, whose marks were 2 powers of ten, 50% and 85%, was missed."], "members": [{"member": "Cu", "note": "[Cu(H₂O)₄]⁺ + NH₂OH ⇌ [Cu(NH₂OH)(H₂O)₃]⁺ + H₂O.", "ωB97M-V": 5.3, "PBE0-D3(BJ)": 6.3, "r²SCAN-D4": 6.5, "CCSD(T)": 6.9}, {"member": "Ag", "note": "[Ag(H₂O)₄]⁺ + NH₂OH ⇌ [Ag(NH₂OH)(H₂O)₂]⁺ + 2 H₂O. Its record lists a doubt.", "ωB97M-V": 0.8, "PBE0-D3(BJ)": 2.5, "r²SCAN-D4": 1.5}, {"member": "Au", "note": "[Au(H₂O)₂]⁺ + NH₂OH ⇌ [Au(NH₂OH)(H₂O)]⁺ + H₂O.", "ωB97M-V": 9.3, "PBE0-D3(BJ)": 9.1, "r²SCAN-D4": 9.6, "CCSD(T)": 10.7}], "agreement": {"margin": 0.5, "all methods": {"on_each_member's_sign": {"agree": 3, "disagree": 0}, "on_each_pair's_order": {"agree": 3, "disagree": 0}}, "PBE0-D3(BJ) against ωB97M-V": {"on_each_member's_sign": {"agree": 3, "disagree": 0}, "on_each_pair's_order": {"agree": 3, "disagree": 0}, "mean_difference": 0.833, "mean_absolute_difference_as_percent_of_the_mean_size": 18.8, "mean_absolute_difference_in_changes_between_members_as_percent_of_their_mean_size": 22.4}, "r²SCAN-D4 against ωB97M-V": {"on_each_member's_sign": {"agree": 3, "disagree": 0}, "on_each_pair's_order": {"agree": 3, "disagree": 0}, "mean_difference": 0.733, "mean_absolute_difference_as_percent_of_the_mean_size": 14.3, "mean_absolute_difference_in_changes_between_members_as_percent_of_their_mean_size": 10.6}, "CCSD(T) against ωB97M-V": {"on_each_member's_sign": {"agree": 2, "disagree": 0}, "on_each_pair's_order": {"agree": 1, "disagree": 0}, "mean_difference": 1.5, "mean_absolute_difference_as_percent_of_the_mean_size": 20.5, "mean_absolute_difference_in_changes_between_members_as_percent_of_their_mean_size": 5.0}}}, {"quantity": "log₁₀ K of binding, with no outer waters", "methods_and_checks": ["Single points in def2-TZVPD and SMD water, with any CCSD(T) in a local approximation (DLPNO) and near its basis limit, on B3LYP-D4's structures and vibrations of the lowest forms that a learned potential proposed, at 25 °C. Each species' form was chosen by ωB97M-V, allowing for outer waters, and so needn't be its lowest without them, or in another method. Against 553 binding constants that were measured, or follow from measured constants, ωB97M-V's values with no outer waters were 9.3 powers of ten off on average (185% of their mean size), with a mean error of +9.3. The other methods' average misses were: PBE0-D3(BJ) 10.0, r²SCAN-D4 10.1, LC-ωPBE-D3(BJ) 10.4, CCSD(T) 9.1 (on 188). Between like-charged cases that differ only in the ion or the ligand, the 2741 changes were off by 121% of their measured mean size, and 93% of the 1754 of a power of ten or more had the right sign. Within one oxidation state, the 2708 changes were off by 120% of their measured mean size, and 93% of the 1736 of a power of ten or more had the right sign. The check of ωB97M-V, whose marks were 2 powers of ten, 50% and 85%, was missed."], "members": [{"member": "Cu", "note": "[Cu(H₂O)₄]⁺ + NH₂OH ⇌ [Cu(NH₂OH)(H₂O)₃]⁺ + H₂O.", "ωB97M-V": 4.6, "PBE0-D3(BJ)": 5.7, "r²SCAN-D4": 7.0, "LC-ωPBE-D3(BJ)": 5.7, "CCSD(T)": 6.2}, {"member": "Ag", "note": "[Ag(H₂O)₅]⁺ + NH₂OH ⇌ [Ag(NH₂OH)(H₂O)₃]⁺ + 2 H₂O. Its record lists a doubt.", "ωB97M-V": 4.7, "PBE0-D3(BJ)": 6.2, "r²SCAN-D4": 5.7, "LC-ωPBE-D3(BJ)": 6.0, "CCSD(T)": 6.0}, {"member": "Au", "note": "[Au(H₂O)₂]⁺ + NH₂OH ⇌ [Au(NH₂OH)(H₂O)]⁺ + H₂O.", "ωB97M-V": 10.1, "PBE0-D3(BJ)": 11.8, "r²SCAN-D4": 12.0, "LC-ωPBE-D3(BJ)": 11.0, "CCSD(T)": 11.6}], "agreement": {"margin": 0.5, "all methods": {"on_each_member's_sign": {"agree": 3, "disagree": 0}, "on_each_pair's_order": {"agree": 2, "disagree": 0, "too_close_to_tell": 1}}, "PBE0-D3(BJ) against ωB97M-V": {"on_each_member's_sign": {"agree": 3, "disagree": 0}, "on_each_pair's_order": {"agree": 2, "disagree": 0, "too_close_to_tell": 1}, "mean_difference": 1.43, "mean_absolute_difference_as_percent_of_the_mean_size": 22.2, "mean_absolute_difference_in_changes_between_members_as_percent_of_their_mean_size": 10.9}, "r²SCAN-D4 against ωB97M-V": {"on_each_member's_sign": {"agree": 3, "disagree": 0}, "on_each_pair's_order": {"agree": 2, "disagree": 0, "too_close_to_tell": 1}, "mean_difference": 1.77, "mean_absolute_difference_as_percent_of_the_mean_size": 27.3, "mean_absolute_difference_in_changes_between_members_as_percent_of_their_mean_size": 25.5}, "LC-ωPBE-D3(BJ) against ωB97M-V": {"on_each_member's_sign": {"agree": 3, "disagree": 0}, "on_each_pair's_order": {"agree": 2, "disagree": 0, "too_close_to_tell": 1}, "mean_difference": 1.1, "mean_absolute_difference_as_percent_of_the_mean_size": 17.0, "mean_absolute_difference_in_changes_between_members_as_percent_of_their_mean_size": 7.3}, "CCSD(T) against ωB97M-V": {"on_each_member's_sign": {"agree": 3, "disagree": 0}, "on_each_pair's_order": {"agree": 2, "disagree": 0, "too_close_to_tell": 1}, "mean_difference": 1.47, "mean_absolute_difference_as_percent_of_the_mean_size": 22.7, "mean_absolute_difference_in_changes_between_members_as_percent_of_their_mean_size": 5.5}}}, {"quantity": "the product's shortest bond from the centre to that ligand, in Å", "methods_and_checks": ["B3LYP-D4 in C-PCM water, with no outer waters. Each species' form was chosen by ωB97M-V, allowing for outer waters, and so needn't be its lowest without them, or in another method."], "members": [{"member": "Cu", "note": "In [Cu(NH₂OH)(H₂O)₃]⁺.", "B3LYP-D4": 1.977}, {"member": "Ag", "note": "In [Ag(NH₂OH)(H₂O)₃]⁺.", "B3LYP-D4": 2.227}, {"member": "Au", "note": "In [Au(NH₂OH)(H₂O)]⁺.", "B3LYP-D4": 2.043}]}]}